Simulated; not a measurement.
{"formula": "Sn4SeS3", "space_group": "Pm", "property": "orbital make-up of the electronic states", "method": {"name": "r²SCAN+rVV10, with Löwdin's projections of the states", "program": "our DFT code", "known_error": "In our tests on 61 crystals, our DFT code and VASP agreed within 0.05 eV on a centre and 1 point on a share nine times in ten, but another choice of orbitals often changes a share by 10 to 60% of itself, and typically moves a centre by 0.1 eV, or by 0.3 for an early metal's d and 0.7 for a metal's p."}, "notes": ["Our DFT code projects the states on free atoms' orbitals, made orthogonal by Löwdin's method, and our own script averages over energy, so counts and shares are approximate.", "A shell's centre is the mean energy of the middle 80% of its filled states, over all its element's atoms, and its marks are the means around their 10% and 90% points. Its count includes its share of the bonds, so a formally empty shell has one too.", "Energies are from the valence-band top, and states are counted down to −17 eV. A shell may have gaps between its marks, so its centre is a mean and needn't be a level. Weight in a distant band can pull a mark far out, and the centre too.", "The shares of the highest filled and the lowest empty state are means over any states that are degenerate with them. Those within 0.3 eV can differ, since a flatter band nearby can outweigh that state.", "The rest of the states lies in shells that aren't named, such as most elements' outer s, or in no orbital, as between the atoms.", "These states are calculated without spin–orbit coupling, which would split Se 4p and Sn 5p."], "caution": "The crystal's structure or ground state is in some doubt; see the notes after the results.", "structure": {"cell": {"a": 4.498, "b": 3.996, "c": 11.243, "beta": 90.02}, "sites": [["Sn", "1a", 0, 0, 0], ["Sn", "1a", 0.2268, 0, 0.5114], ["Sn", "1b", 0.4645, 0.5, 0.2675], ["Sn", "1b", 0.7296, 0.5, 0.7713], ["Se", "1a", 0.8785, 0, 0.2418], ["S", "1a", 0.3499, 0, 0.7413], ["S", "1b", 0.3758, 0.5, 0.0357], ["S", "1b", 0.8476, 0.5, 0.543]], "relaxed_in": "r²SCAN+rVV10", "starting_structure": "a calculated one from the Open Quantum Materials Database"}, "values": {"filled_shells": {"Sn 5s": {"electrons_per_atom": 1.8, "centre_eV": -5.88, "lower_mark_eV": -9.7, "upper_mark_eV": -1.0}, "Sn 5p": {"electrons_per_atom": 1.8, "centre_eV": null, "lower_mark_eV": null, "upper_mark_eV": -1.3}, "Se 4p": {"electrons_per_atom": 4.5, "centre_eV": -3.06, "lower_mark_eV": -6.6, "upper_mark_eV": -1.0}, "S 3p": {"electrons_per_atom": 4.6, "centre_eV": -3.32, "lower_mark_eV": -6.6, "upper_mark_eV": -1.2}}, "shares_within_0.3_eV_of_the_valence_band_top_percent": {"Sn 5s": 36, "Se 4p": 28, "S 3p": 21, "Sn 5p": 13, "the rest": 3}, "shares_within_0.3_eV_of_the_conduction_band_bottom_percent": {"Sn 5p": 61, "S 3p": 11, "Sn 5s": 6, "Se 4p": 4, "the rest": 17}, "shares_of_the_highest_filled_state_percent": {"Sn 5s": 41, "Se 4p": 27, "S 3p": 18, "Sn 5p": 11, "the rest": 4}, "shares_of_the_lowest_empty_state_percent": {"Sn 5p": 62, "S 3p": 10, "Sn 5s": 5, "Se 4p": 3, "the rest": 19}}, "ground_state": {"method": "r²SCAN+rVV10", "program": "our DFT code", "energy_above_hull_meV_per_atom": 4, "magnetic_order": "none"}, "notes_on_the_results": {"notes": ["Part of Sn 5p lies far down, among the s bands, which pull its lower mark down to −12.8 eV, and can pull its centre too, which comes out at −4.40 eV, so neither is given as a value.", "The remaining notes are on the crystal's structure and ground state.", "At its size, the gap in r²SCAN+rVV10 is typically 20 to 40% too narrow, by our tests, and can be under half the real one."]}, "run_times": {"this_property": ["Our DFT code, r²SCAN+rVV10 single point with density of states (8 atoms, 168 k-points, 910-point k-mesh for the density of states): 41 s on 16 vCPUs (AMD EPYC)."]}}